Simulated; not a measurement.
{"formula": "NaGaCr2O8", "space_group": "C2/m", "property": "band gap", "method": {"name": "HSE06, without phonons or spin–orbit coupling, but for the values that name the coupling", "program": "dft", "known_error": "We have no test on chromates, and in our tests on 35 oxides of other early transition metals with wide gaps, HSE06 lay 1.0 eV above the measured edge of absorption on average."}, "notes": ["The chromate ion also absorbs light below this gap, by an excitation within the ion, so the gap is no edge of absorption.", "HSE06's band edges were sought on its k-mesh, at points where the ground state's bands lie at or near their edges, and where its own levels pointed to a narrower gap. So a place that symmetry doesn't fix is usually taken from those bands, and is only rough.", "Coordinates of k are in the reciprocal axes of the conventional cell."], "values": {"band_gap_eV": 3.61, "gap_type": "indirect", "valence_top_at": "zone-boundary point k = (0, 0, 0.5)", "conduction_bottom_at": "near k = (1, 0.24, 0)", "least_direct_gap_eV": 3.68, "least_direct_gap_at": "zone-boundary point k = (1, 0, 0)", "band_gap_with_spin_orbit_eV": 3.61}, "structure": {"cell": {"a": 8.435, "b": 5.461, "c": 6.819, "beta": 90.57}, "sites": [["Na", "2a", 0, 0, 0], ["Ga", "2c", 0, 0, 0.5], ["Cr", "4i", 0.3624, 0, 0.7254], ["O", "4i", 0.2295, 0, 0.5501], ["O", "4i", 0.281, 0, 0.934], ["O", "8j", 0.026, 0.2474, 0.294]], "relaxed_in": "r²SCAN", "starting_structure": "a calculated one from the Materials Cloud three-dimensional crystals database, as copied in the data set Massive Atomic Diversity"}, "ground_state": {"method": "r²SCAN", "program": "dft", "energy_above_hull_meV_per_atom": 0, "band_gap_eV": 2.49, "magnetic_order": "none"}, "notes_on_the_results": {"notes": ["Spin–orbit coupling doesn't change the gap in r²SCAN on this structure, and so is taken not to change HSE06's."]}, "run_times": {"this_property": ["HSE06 single point with band energies (12 atoms, 75 k-points, bands at 8 k-points): 24 s on 16 vCPUs (AMD EPYC).", "r²SCAN+SOC single point with band energies (12 atoms, 60 k-points, with a search for the band edges over many further k-points): 10 s on 16 vCPUs (AMD EPYC).", "Together these used 9.1 vCPU-minutes.", "Of these, the runs added for a study of the band edges with spin–orbit coupling (methods run: r²SCAN+SOC) used 2.7 vCPU-minutes.", "A calculation may also rest on runs that weren't added for it."]}}